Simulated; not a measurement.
{"formula": "MoFeP", "space_group": "P-62m", "property": "plasma frequency and Fermi velocity", "method": {"name": "r²SCAN", "program": "The DFT code and BoltzTraP2 26.3.1", "known_error": "In our tests on 28 metals, its plasma frequencies missed the measured ones by 13% in the median and were mostly too high, most of all in the magnets Fe and FeSn, at 1.7 and 2.6 times the measured."}, "notes": ["BoltzTraP2 interpolated the bands from 432 irreducible k-points. The sums over the Fermi surface are at 300 K, without spin–orbit coupling, averaged over magnetic domains. The plasma frequency is Drude's, unscreened. All electrons are taken to have one mean free path λ, which isn't calculated. Correlations that make electrons heavier are left out.", "These are the figures of the magnetic order that is given, and can change much with that order.", "The remaining notes are on the crystal's structure and ground state.", "r²SCAN puts the magnetic metals Cr, Fe and Co too low in energy beside many of their compounds, so one that has been made can seem unstable, most of all where that element is among its competing phases.", "r²SCAN can give a metal moments that are too large, or that the real one lacks, and can choose the wrong order."], "caution": "The crystal's structure or ground state is in some doubt; see the notes after the results.", "values": {"plasma_frequency_eV": 1.77, "rms_fermi_velocity_1e5_m_per_s": 1.41, "resistivity_times_mean_free_path_1e-16_ohm_m2": 24.0, "lowest_plasma_frequency_eV": 1.62, "highest_plasma_frequency_eV": 2.05, "resistivity_times_mean_free_path_along_best_axis_1e-16_ohm_m2": 19.1, "resistivity_times_mean_free_path_along_worst_axis_1e-16_ohm_m2": 27.4}, "structure": {"cell": {"a": 5.81, "c": 3.758}, "sites": [["Mo", "3f", 0.4186, 0, 0], ["Fe", "3g", 0.751, 0, 0.5], ["P", "1a", 0, 0, 0], ["P", "2d", "1/3", "2/3", 0.5]], "relaxed_in": "r²SCAN", "starting_structure": "a calculated one from the Open Quantum Materials Database"}, "ground_state": {"method": "r²SCAN", "program": "dft", "energy_above_hull_meV_per_atom": 39, "magnetic_order": "antiferromagnetic"}, "notes_on_the_results": {"notes": ["The plasma frequency is 1.62 eV in the ab plane and 2.05 along c, with a root mean square of 1.77. On their own k-mesh, these sums have 0.74 states per eV and atom at the Fermi level.", "The resistivity times λ is 27.4 × 10⁻¹⁶ Ω m² in the ab plane and 19.1 along c, with a harmonic mean of 24.0.", "The remaining notes are on the crystal's structure and ground state.", "Another structure of this formula, one from the Materials Project in space group Pnma, lies 23 meV per atom below the crystal.", "A non-collinear magnetic order, of which none was calculated, is likely to be lower.", "In its magnetic order, a distortion strains the crystal by up to 0.5% and shifts atoms by up to 0.02 Å, which is averaged out in the structure that is given."]}, "run_times": {"this_property": ["r²SCAN single point with band energies, 5 runs (18 atoms, 420 k-points, spin-polarised): from 52 s (bands at 70 k-points) to 2.4 min (bands at 320 k-points) on 16 vCPUs (Intel Xeon), summing to 8.2 min.", "BoltzTraP2, band interpolation and Boltzmann transport, 3 runs (18 atoms, 18 bands): from 5 s (432 irreducible k-points) to 8 s (177 irreducible k-points) on 4 vCPUs (Intel Xeon), summing to 21 s.", "Together these used 2.2 vCPU-hours."]}}